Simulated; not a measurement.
{"series": "The Σ3 (11-1)/(-1-15)[1-10] asymmetric tilt boundary in rock salt crystals", "what_changes": "the crystal", "about": "These values are gathered from the members' own records, and the series may have further members that aren't given here. A pair of members is compared in the methods that have both. The methods disagree on it if two put it in opposite orders, each by more than any stated margin, and it's otherwise too close to tell if one is within that margin. Signs are counted likewise. A percentage is null where the mean size is within the margin. Agreement between methods doesn't show that they're right.", "quantities": [{"quantity": "the boundary's energy, in J/m²", "methods_and_checks": [{"for": ["HfN", "TaC", "TiN", "ZrN"], "about": "DFT at 0 K in the DFT code, on the lowest form that a search with potentials found, but for any that was set aside. r²SCAN relaxed it, and PBEsol and RPBE are single points, scaled to their own bulk volumes. The boundary has the crystal's own composition. The parted faces keep the boundary's repeat, with no larger reconstruction, and may keep part of the boundary. A larger repeat or a further search may find a weaker cut. Our energies of conducting compounds' boundaries have no lab check, as we found no usable measurement."}, {"for": ["MgO"], "about": "DFT at 0 K in the DFT code, on the lowest form that a search with potentials found, but for any that was set aside. r²SCAN relaxed it, and HSE06 and PBEsol are single points, scaled to their own bulk volumes. The boundary has the crystal's own composition. The parted faces keep the boundary's repeat, or a small multiple of it, with no larger reconstruction, and may keep part of the boundary. A larger repeat or a further search may find a weaker cut. Too few measurements could be compared to pass or fail our energies of oxides' boundaries. The mean error of r²SCAN was 0.83 J/m² for 2 loosely measured polycrystals, MgO and Al₂O₃ (45% of their size). Two or three ordered boundaries stood for each."}, {"for": ["TiC"], "about": "DFT at 0 K in the DFT code, on the lowest form that a search with potentials found, but for any that was set aside. r²SCAN relaxed it, and PBEsol and RPBE are single points, scaled to their own bulk volumes. The boundary has the crystal's own composition. The parted faces keep the boundary's repeat, or a small multiple of it, with no larger reconstruction, and may keep part of the boundary. A larger repeat or a further search may find a weaker cut. Our energies of conducting compounds' boundaries have no lab check, as we found no usable measurement."}], "members": [{"member": "HfN", "r²SCAN": 1.593, "PBEsol": 2.043, "RPBE": 1.367}, {"member": "MgO", "r²SCAN": 2.567, "HSE06": 2.476, "PBEsol": 2.424}, {"member": "TaC", "r²SCAN": 2.075, "PBEsol": 2.092, "RPBE": 1.876}, {"member": "TiC", "r²SCAN": 2.398, "PBEsol": 2.214, "RPBE": 1.99}, {"member": "TiN", "note": "Few or none of the search's random starts led straight to this form, so a lower one may well exist.", "r²SCAN": 2.471, "PBEsol": 2.675, "RPBE": 2.092}, {"member": "ZrN", "note": "Few or none of the search's random starts led straight to this form, so a lower one may well exist.", "r²SCAN": 2.075, "PBEsol": 2.442, "RPBE": 1.861}], "agreement": {"margin": 0.02, "all methods": {"on_each_member's_sign": {"agree": 6, "disagree": 0}, "on_each_pair's_order": {"agree": 11, "disagree": 2, "too_close_to_tell": 2}}, "PBEsol against r²SCAN": {"on_each_member's_sign": {"agree": 6, "disagree": 0}, "on_each_pair's_order": {"agree": 11, "disagree": 2, "too_close_to_tell": 2}, "mean_difference": 0.118, "mean_absolute_difference_as_percent_of_the_mean_size": 10.4, "mean_absolute_difference_in_changes_between_members_as_percent_of_their_mean_size": 76.6}, "RPBE against r²SCAN": {"on_each_member's_sign": {"agree": 5, "disagree": 0}, "on_each_pair's_order": {"agree": 9, "disagree": 0, "too_close_to_tell": 1}, "mean_difference": -0.285, "mean_absolute_difference_as_percent_of_the_mean_size": 13.4, "mean_absolute_difference_in_changes_between_members_as_percent_of_their_mean_size": 28.0}}}, {"quantity": "the work of separation, in J/m²", "methods_and_checks": [{"for": ["HfN", "TaC", "TiN", "ZrN"], "about": "DFT at 0 K in the DFT code, on the lowest form that a search with potentials found, but for any that was set aside. r²SCAN relaxed it, and PBEsol and RPBE are single points, scaled to their own bulk volumes. The boundary has the crystal's own composition. The parted faces keep the boundary's repeat, with no larger reconstruction, and may keep part of the boundary. A larger repeat or a further search may find a weaker cut. Our energies of conducting compounds' boundaries have no lab check, as we found no usable measurement."}, {"for": ["MgO"], "about": "DFT at 0 K in the DFT code, on the lowest form that a search with potentials found, but for any that was set aside. r²SCAN relaxed it, and HSE06 and PBEsol are single points, scaled to their own bulk volumes. The boundary has the crystal's own composition. The parted faces keep the boundary's repeat, or a small multiple of it, with no larger reconstruction, and may keep part of the boundary. A larger repeat or a further search may find a weaker cut. Too few measurements could be compared to pass or fail our energies of oxides' boundaries. The mean error of r²SCAN was 0.83 J/m² for 2 loosely measured polycrystals, MgO and Al₂O₃ (45% of their size). Two or three ordered boundaries stood for each."}, {"for": ["TiC"], "about": "DFT at 0 K in the DFT code, on the lowest form that a search with potentials found, but for any that was set aside. r²SCAN relaxed it, and PBEsol and RPBE are single points, scaled to their own bulk volumes. The boundary has the crystal's own composition. The parted faces keep the boundary's repeat, or a small multiple of it, with no larger reconstruction, and may keep part of the boundary. A larger repeat or a further search may find a weaker cut. Our energies of conducting compounds' boundaries have no lab check, as we found no usable measurement."}], "members": [{"member": "HfN", "r²SCAN": 2.83, "PBEsol": 2.94, "RPBE": 2.21}, {"member": "MgO", "r²SCAN": 1.62, "HSE06": 1.42, "PBEsol": 1.5}, {"member": "TaC", "r²SCAN": 4.43, "PBEsol": 4.86, "RPBE": 3.78}, {"member": "TiC", "r²SCAN": 3.86, "PBEsol": 4.28, "RPBE": 3.15}, {"member": "TiN", "note": "Few or none of the search's random starts led straight to this form, so a lower one may well exist.", "r²SCAN": 2.69, "PBEsol": 2.72, "RPBE": 1.93}, {"member": "ZrN", "note": "Few or none of the search's random starts led straight to this form, so a lower one may well exist.", "r²SCAN": 2.79, "PBEsol": 2.84, "RPBE": 2.16}], "agreement": {"margin": 0.04, "all methods": {"on_each_member's_sign": {"agree": 6, "disagree": 0}, "on_each_pair's_order": {"agree": 14, "disagree": 0, "too_close_to_tell": 1}}, "PBEsol against r²SCAN": {"on_each_member's_sign": {"agree": 6, "disagree": 0}, "on_each_pair's_order": {"agree": 14, "disagree": 0, "too_close_to_tell": 1}, "mean_difference": 0.153, "mean_absolute_difference_as_percent_of_the_mean_size": 6.4, "mean_absolute_difference_in_changes_between_members_as_percent_of_their_mean_size": 22.6}, "RPBE against r²SCAN": {"on_each_member's_sign": {"agree": 5, "disagree": 0}, "on_each_pair's_order": {"agree": 9, "disagree": 0, "too_close_to_tell": 1}, "mean_difference": -0.674, "mean_absolute_difference_as_percent_of_the_mean_size": 20.3, "mean_absolute_difference_in_changes_between_members_as_percent_of_their_mean_size": 7.9}}}, {"quantity": "the excess volume, in Å³/Å²", "methods_and_checks": [{"for": ["HfN", "TaC", "TiN", "ZrN"], "about": "DFT at 0 K in the DFT code, on the lowest form that a search with potentials found, but for any that was set aside. r²SCAN relaxed it, and PBEsol and RPBE are single points, scaled to their own bulk volumes. The boundary has the crystal's own composition. The parted faces keep the boundary's repeat, with no larger reconstruction, and may keep part of the boundary. A larger repeat or a further search may find a weaker cut. Our energies of conducting compounds' boundaries have no lab check, as we found no usable measurement."}, {"for": ["MgO"], "about": "DFT at 0 K in the DFT code, on the lowest form that a search with potentials found, but for any that was set aside. r²SCAN relaxed it, and HSE06 and PBEsol are single points, scaled to their own bulk volumes. The boundary has the crystal's own composition. The parted faces keep the boundary's repeat, or a small multiple of it, with no larger reconstruction, and may keep part of the boundary. A larger repeat or a further search may find a weaker cut. Too few measurements could be compared to pass or fail our energies of oxides' boundaries. The mean error of r²SCAN was 0.83 J/m² for 2 loosely measured polycrystals, MgO and Al₂O₃ (45% of their size). Two or three ordered boundaries stood for each."}, {"for": ["TiC"], "about": "DFT at 0 K in the DFT code, on the lowest form that a search with potentials found, but for any that was set aside. r²SCAN relaxed it, and PBEsol and RPBE are single points, scaled to their own bulk volumes. The boundary has the crystal's own composition. The parted faces keep the boundary's repeat, or a small multiple of it, with no larger reconstruction, and may keep part of the boundary. A larger repeat or a further search may find a weaker cut. Our energies of conducting compounds' boundaries have no lab check, as we found no usable measurement."}], "members": [{"member": "HfN", "r²SCAN": 0.81}, {"member": "MgO", "r²SCAN": 0.88}, {"member": "TaC", "r²SCAN": 0.35}, {"member": "TiC", "r²SCAN": 0.23}, {"member": "TiN", "note": "Few or none of the search's random starts led straight to this form, so a lower one may well exist.", "r²SCAN": 0.64}, {"member": "ZrN", "note": "Few or none of the search's random starts led straight to this form, so a lower one may well exist.", "r²SCAN": 0.74}]}]}